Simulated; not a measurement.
{"material": "amorphous SiO₂/largely crystalline HfO₂ with an oxide layer of 75% Sc and 25% C", "family": "dipole layers between amorphous silica and largely crystalline hafnia", "design": {"dopant": "Sc", "codopant": "C", "share": 25}, "added_cations_1e14_per_cm2": {"C": 1.81, "Sc": 5.44}, "method": "Learned potentials made this structure. NEP89 quenched the two films, and PET-MAD relaxed them, and then, with every mass set to 25 u, melted the middle of the stack at 5000 K, held it at 3200 K for 4.5 ps, cooled it to 1400 K in 9 ps and then to 100 K, and relaxed it. r²SCAN at 500 eV (PAW, Γ point, dipole correction) then relaxed it for up to 12 steps, towards 0.12 eV/Å. Atoms tagged 0 stayed where the potentials put them, and those tagged 2 moved as one body. The undoped stacks' and crystalline oxides' values were calculated beforehand in the DFT code, with the same PAW files. A threshold shift is the vacuum step of a blank, which is the same stack with a layer of HfO₂, less this stack's. In trials with C alone, no chain of bonds joined the silica to the hafnia in 12 of 16 cells. The shift of such a cell is that of two separate faces with the oxide between them, and not of a bonded gate stack. About half of the carbon was free CO₂.", "check_against_measurements": "This method missed its check: for six elements, differences between mean shifts were 0.32 V off, where 0.25 was allowed and predicting no change gives 0.44. That supports a large change's direction, and not its size. The other quantities are unchecked. No measured shift was compared for C. Measured with Sc alone, in other stacks: −0.05 V for a whole film of its oxide, with fixed charge taken out (Adachi et al., ECS Transactions 11(4), 157, 2007).", "limits": "There is no silicon channel, gate metal or fixed charge, and the layer was put at the interface by hand. The potentials have no explicit long-range electrostatics. PET-MAD's energies favour large dipoles more than r²SCAN's do, so it probably exaggerates differences between layers. The slab's free faces can set its gap. The melt's height is fixed by an assumed volume for each oxide, which the added thickness mostly repeats.", "note": "This is one small glass. Its step scatters from glass to glass by 0.6 to 1.2 V, depending on the layer, so only the mean of many is a prediction. A state's shares are as the DFT code divides it among the atoms, and another division would give other shares.", "zero_of_the_shifts": "The blank only adds HfO₂ to HfO₂, which should shift nothing, yet its vacuum step lies 0.26 ± 0.05 V from that of the stack with no layer, for an unknown cause. So the zero of these shifts is unsure by about that much, and those from the blank were mostly more negative than the measured ones. This layer's mean shift is negative from the blank and positive from the stack with no layer, so the calculation doesn't show which way it moves a threshold.", "threshold_shift_of_all_cells_V": {"mean": -0.112, "standard_error": 0.085, "cells": 128, "mean_from_the_stack_with_no_layer": 0.152}, "r2SCAN": {"vacuum_step_hafnia_less_silica_eV": -1.047, "slab_gap_eV": 4.183, "highest_filled_state_shares": {"O": 0.94, "Si": 0.02, "Hf": 0.02, "Sc": 0.02, "C": 0.01}, "lowest_empty_state_shares": {"O": 0.34, "Si": 0.0, "Hf": 0.51, "Sc": 0.15, "C": 0.0}, "threshold_shift_V": 0.593, "largest_force_left_eV_per_angstrom": 0.106, "dopants": {"C": {"effective_coordination_number": 2.38, "oxygen_bond_angstrom": 1.218, "share_of_its_oxygens_on_Si": 0.0, "share_of_its_oxygens_on_Hf": 0.4}, "Sc": {"effective_coordination_number": 4.99, "oxygen_bond_angstrom": 2.081, "share_of_its_oxygens_on_Si": 0.46, "share_of_its_oxygens_on_Hf": 0.67}}, "Si_O_Si_bridges": 42, "oxygens_on_one_Si": 12, "O_O_bonds": 0}, "structure_from_the_learned_potentials": {"cell_angstrom": [10.5, 10.5, 29.0], "elements": "O O Si Si Si O O O Si O O Si O O Si O Si O Si Si O O O O O Si O Si O O O O Si O Si Si O O Si O O O O Si O O O O O O Si O O Si O O O O O O Si O Si O Si Si O O O Si Si O O O O O O O Hf O O Hf O Hf O Hf Hf O Hf O Hf Hf O O Hf O O O Hf O O O O O O Hf O O Hf O O Hf O O Hf O Hf O Hf O Hf Hf Hf O Hf O Hf O O O Hf O O O O O O O O O Hf O O Hf O Sc O O O O O Sc Sc O O C O O C Sc Sc O O Sc O", "tags": "111000111001100110111010000111100000001000100111101011110011111010111000221111211121221112211211222122211221112111112111122122111212121122111112111111111111111111111", "positions_angstrom": [[5.785, 8.096, 13.416], [0.818, 3.566, 10.349], [0.814, 6.422, 11.082], [5.177, 0.056, 6.789], [10.236, 8.836, 7.174], [8.065, 0.122, 8.488], [1.52, 4.025, 14.361], [2.05, 9.62, 10.257], [5.8, 1.312, 12.508], [1.141, 4.42, 7.568], [4.697, 5.555, 5.608], [1.558, 5.587, 13.84], [3.664, 1.622, 16.238], [2.021, 5.082, 5.203], [1.091, 3.98, 6.002], [0.909, 7.884, 11.694], [4.791, 1.066, 15.144], [6.965, 6.523, 6.751], [9.443, 10.44, 9.517], [4.739, 4.062, 9.218], [1.43, 6.318, 9.584], [5.476, 10.496, 8.352], [8.084, 6.778, 9.147], [4.266, 1.364, 6.39], [8.49, 2.088, 6.759], [3.159, 6.142, 5.734], [2.283, 10.496, 5.418], [4.881, 1.021, 9.585], [9.217, 10.12, 14.002], [3.3, 1.189, 10.031], [7.635, 4.686, 10.87], [9.384, 10.019, 6.379], [2.674, 8.983, 5.932], [4.204, 9.258, 6.509], [2.622, 1.268, 6.402], [8.585, 3.684, 6.415], [8.774, 4.814, 7.596], [2.877, 6.382, 7.321], [1.886, 0.55, 9.49], [6.706, 0.15, 6.182], [2.934, 7.616, 5.05], [1.292, 8.655, 6.763], [0.781, 10.332, 12.47], [8.154, 0.487, 6.91], [1.854, 2.555, 5.823], [9.004, 10.224, 11.079], [3.183, 4.441, 9.046], [4.499, 1.395, 13.552], [5.09, 4.592, 10.724], [9.471, 7.399, 6.982], [6.319, 4.354, 11.76], [7.084, 4.106, 5.824], [7.509, 7.23, 11.578], [9.706, 0.245, 12.502], [5.579, 0.706, 11.01], [8.038, 7.391, 14.136], [10.009, 3.853, 5.569], [5.543, 4.683, 7.972], [3.026, 9.034, 12.835], [9.787, 5.985, 11.007], [8.256, 6.164, 10.619], [6.301, 5.437, 13.013], [1.793, 9.234, 11.839], [2.164, 1.002, 7.962], [6.885, 6.971, 13.043], [2.068, 5.464, 8.384], [0.288, 6.251, 14.67], [5.232, 2.525, 9.108], [8.751, 3.841, 14.662], [8.352, 6.4, 7.614], [6.032, 5.204, 6.498], [10.206, 9.215, 8.755], [9.402, 3.299, 22.306], [1.896, 10.16, 21.687], [3.231, 8.329, 16.339], [7.651, 4.563, 20.244], [9.948, 1.66, 20.211], [6.109, 1.893, 15.543], [3.338, 8.56, 22.135], [10.044, 3.513, 18.325], [5.03, 5.672, 21.04], [8.523, 9.08, 18.617], [9.98, 8.643, 23.95], [5.853, 3.675, 20.826], [1.926, 1.565, 23.612], [3.107, 1.523, 21.949], [7.344, 3.33, 15.871], [2.791, 8.199, 20.238], [9.312, 7.199, 15.728], [4.156, 3.342, 22.101], [8.713, 1.38, 22.101], [0.78, 10.489, 19.892], [10.386, 8.579, 19.58], [6.837, 4.716, 22.846], [6.015, 10.42, 20.904], [8.349, 9.017, 16.49], [9.793, 6.993, 22.064], [7.239, 7.706, 23.877], [5.964, 6.58, 22.925], [2.228, 3.092, 18.151], [9.907, 10.135, 21.81], [1.531, 3.515, 21.812], [2.007, 8.611, 23.765], [6.952, 1.973, 21.246], [7.602, 3.478, 17.857], [0.653, 6.886, 23.525], [1.75, 6.775, 21.827], [2.035, 1.695, 20.173], [6.128, 7.336, 19.941], [10.036, 6.338, 17.43], [1.919, 4.99, 23.835], [8.754, 1.823, 18.332], [7.517, 0.384, 18.947], [7.597, 8.952, 20.422], [10.053, 10.476, 15.877], [10.191, 5.294, 20.137], [8.746, 5.203, 22.066], [4.818, 3.643, 19.05], [0.938, 3.439, 19.758], [5.772, 4.775, 16.092], [1.0, 6.916, 19.906], [3.05, 5.136, 22.126], [0.538, 3.348, 23.506], [5.282, 9.167, 19.235], [8.409, 8.503, 22.472], [9.922, 1.383, 23.793], [3.557, 8.546, 18.314], [2.354, 5.052, 20.0], [9.647, 1.838, 12.612], [7.406, 10.296, 22.469], [3.601, 5.085, 18.352], [9.943, 5.174, 23.846], [2.443, 10.284, 18.569], [5.423, 8.351, 21.688], [7.451, 6.801, 21.513], [2.112, 6.955, 18.244], [3.968, 6.726, 23.187], [4.334, 10.484, 22.373], [5.88, 7.015, 15.91], [4.752, 6.718, 18.522], [8.694, 5.166, 18.502], [4.623, 1.299, 20.234], [5.133, 9.968, 15.248], [0.714, 10.233, 23.399], [2.755, 6.553, 14.354], [7.045, 9.448, 14.504], [8.664, 1.528, 16.363], [6.877, 0.365, 13.216], [1.492, 5.473, 12.224], [7.762, 7.092, 18.726], [0.726, 1.609, 15.49], [3.543, 1.592, 18.607], [2.211, 3.05, 16.059], [0.355, 8.589, 15.944], [7.708, 5.776, 16.415], [1.444, 3.114, 11.21], [10.065, 0.107, 18.073], [2.747, 5.004, 16.581], [6.378, 5.919, 16.132], [10.286, 2.859, 14.101], [3.985, 8.282, 14.369], [2.057, 2.632, 12.068], [0.273, 0.966, 9.643], [1.778, 6.949, 16.226], [6.317, 2.866, 12.362]]}, "structure_after_r2SCAN": {"cell_angstrom": [10.5, 10.5, 29.0], "elements": "O O Si Si Si O O O Si O O Si O O Si O Si O Si Si O O O O O Si O Si O O O O Si O Si Si O O Si O O O O Si O O O O O O Si O O Si O O O O O O Si O Si O Si Si O O O Si Si O O O O O O O Hf O O Hf O Hf O Hf Hf O Hf O Hf Hf O O Hf O O O Hf O O O O O O Hf O O Hf O O Hf O O Hf O Hf O Hf O Hf Hf Hf O Hf O Hf O O O Hf O O O O O O O O O Hf O O Hf O Sc O O O O O Sc Sc O O C O O C Sc Sc O O Sc O", "tags": "111000111001100110111010000111100000001000100111101011110011111010111000221111211121221112211211222122211221112111112111122122111212121122111112111111111111111111111", "positions_angstrom": [[5.796, 8.04, 13.357], [-0.074, 3.713, 9.941], [0.789, 6.493, 11.007], [5.177, 0.056, 6.789], [10.236, 8.836, 7.174], [8.065, 0.122, 8.488], [1.722, 3.943, 14.057], [2.01, 9.586, 10.169], [5.864, 1.259, 12.424], [1.141, 4.42, 7.568], [4.697, 5.555, 5.608], [1.692, 5.512, 13.588], [3.732, 1.568, 16.062], [2.021, 5.082, 5.203], [1.091, 3.98, 6.002], [0.979, 7.895, 11.718], [4.873, 1.027, 14.996], [6.965, 6.523, 6.751], [9.424, 10.421, 9.485], [4.72, 4.062, 9.208], [1.328, 6.366, 9.486], [5.476, 10.496, 8.352], [8.083, 6.793, 9.125], [4.266, 1.364, 6.39], [8.49, 2.088, 6.759], [3.159, 6.142, 5.734], [2.283, 10.496, 5.418], [4.848, 1.011, 9.56], [9.215, 9.935, 13.857], [3.276, 1.163, 10.073], [7.695, 4.654, 10.825], [9.384, 10.019, 6.379], [2.674, 8.983, 5.932], [4.204, 9.258, 6.509], [2.622, 1.268, 6.402], [8.585, 3.684, 6.415], [8.774, 4.814, 7.596], [2.877, 6.382, 7.321], [1.873, 0.548, 9.479], [6.706, 0.15, 6.182], [2.934, 7.616, 5.05], [1.292, 8.655, 6.763], [0.739, 10.389, 12.36], [8.154, 0.487, 6.91], [1.854, 2.555, 5.823], [8.967, 10.069, 10.999], [3.157, 4.474, 9.104], [4.533, 1.338, 13.417], [5.136, 4.55, 10.705], [9.471, 7.399, 6.982], [6.379, 4.297, 11.715], [7.084, 4.106, 5.824], [7.341, 7.193, 11.455], [9.614, 0.14, 12.403], [5.626, 0.694, 10.928], [8.096, 7.317, 13.949], [10.009, 3.853, 5.569], [5.543, 4.683, 7.972], [3.05, 9.195, 12.726], [9.738, 6.157, 11.065], [8.225, 6.172, 10.586], [6.351, 5.354, 12.984], [1.783, 9.292, 11.771], [2.164, 1.002, 7.962], [6.863, 6.91, 12.961], [2.068, 5.464, 8.384], [0.412, 6.14, 14.429], [5.135, 2.512, 9.046], [9.025, 3.749, 14.459], [8.352, 6.4, 7.614], [6.032, 5.204, 6.498], [10.206, 9.215, 8.755], [9.556, 3.205, 21.999], [2.05, 10.066, 21.38], [3.298, 8.258, 16.092], [7.794, 4.474, 19.927], [10.122, 1.582, 19.915], [6.176, 1.886, 15.352], [3.492, 8.466, 21.829], [10.19, 3.418, 18.013], [5.189, 5.576, 20.747], [8.689, 8.971, 18.356], [10.134, 8.55, 23.644], [5.992, 3.573, 20.518], [2.08, 1.471, 23.305], [3.261, 1.43, 21.642], [7.539, 3.229, 15.589], [2.938, 8.112, 19.938], [9.443, 7.12, 15.462], [4.31, 3.248, 21.795], [8.867, 1.287, 21.794], [0.963, 10.401, 19.576], [10.558, 8.495, 19.285], [6.991, 4.622, 22.54], [6.179, 10.325, 20.595], [8.464, 8.924, 16.268], [9.946, 6.9, 21.758], [7.393, 7.613, 23.57], [6.118, 6.486, 22.619], [2.349, 3.048, 17.869], [10.061, 10.041, 21.504], [1.685, 3.422, 21.506], [2.161, 8.518, 23.459], [7.117, 1.893, 20.933], [7.743, 3.372, 17.579], [0.807, 6.792, 23.219], [1.904, 6.681, 21.52], [2.2, 1.622, 19.869], [6.276, 7.227, 19.641], [10.212, 6.284, 17.164], [2.073, 4.897, 23.528], [8.882, 1.734, 18.076], [7.678, 0.282, 18.7], [7.745, 8.836, 20.134], [10.176, 10.418, 15.628], [10.337, 5.198, 19.84], [8.9, 5.109, 21.76], [4.924, 3.55, 18.758], [1.072, 3.355, 19.465], [5.927, 4.68, 15.9], [1.15, 6.813, 19.608], [3.204, 5.042, 21.82], [0.692, 3.254, 23.2], [5.454, 9.07, 18.925], [8.563, 8.409, 22.165], [10.076, 1.289, 23.487], [3.716, 8.453, 18.043], [2.499, 4.969, 19.705], [9.384, 1.708, 12.504], [7.56, 10.203, 22.163], [3.718, 5.001, 18.031], [10.097, 5.08, 23.54], [2.609, 10.2, 18.295], [5.577, 8.257, 21.382], [7.605, 6.706, 21.212], [2.276, 6.843, 17.962], [4.122, 6.633, 22.88], [4.488, 10.39, 22.067], [6.074, 6.926, 15.792], [4.878, 6.621, 18.252], [8.842, 5.064, 18.203], [4.791, 1.216, 19.936], [5.205, 9.937, 15.161], [0.868, 10.139, 23.093], [2.859, 6.525, 14.069], [7.101, 9.363, 14.435], [8.742, 1.412, 16.11], [6.91, 0.275, 13.12], [1.525, 5.422, 11.978], [7.919, 6.989, 18.441], [0.806, 1.549, 15.16], [3.694, 1.558, 18.322], [2.275, 2.992, 15.793], [0.467, 8.523, 15.664], [7.899, 5.629, 16.148], [0.566, 3.202, 10.75], [10.221, 0.038, 17.784], [2.845, 4.933, 16.272], [6.546, 5.808, 15.943], [10.477, 2.778, 13.692], [3.988, 8.309, 14.177], [1.228, 2.728, 11.591], [0.249, 0.965, 9.628], [1.86, 6.861, 15.978], [6.4, 2.811, 12.315]]}, "run_times": ["melt and quench of 2 cells with the learned potential PET-MAD, 64 runs (165 atoms): 2,082 to 5,912 s each on 4 vCPUs (AMD EPYC, Intel Xeon).", "r²SCAN relaxation, 128 runs (165 atoms): 123 to 1,053 s each on 16 vCPUs (AMD EPYC, Intel Xeon).", "HSE06 single point, 4 runs (165 atoms): 531 to 640 s each on 16 vCPUs (AMD EPYC, Intel Xeon)."]}